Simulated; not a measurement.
{"title": "CF₃• breaking the Si–O back bond of (*O)₂SiF₂, from the Si side, on α-quartz SiO₂(0001) with 9.7 F per nm²", "sort": "a radical's attack on a back bond", "process": "chemical etching, by neutral molecules or atoms in a vacuum, with no ions, light or solvent", "equation": "(*O)₂SiF₂ + CF₃(g) → (*O)SiF₂(CF₃) + *O•", "notation": "A star marks an atom that is bound to the rest of the solid, a dot a dangling bond, and (g) one molecule or atom in the gas.", "surface": "α-quartz SiO₂(0001) with 9.7 F per nm².", "molecules": ["CF₃, trifluoromethyl radical"], "series": [{"series": "A radical breaks one of a surface atom's bonds (the surface: α-quartz SiO₂(0001) with 9.7 F per nm²; the site: 1; the bond: to *O (a back bond); the atom's end groups: F₂; the atom's bonds to the solid: 2; the atom that the radical attacks: the reacting one)", "what_changes": "the etchant", "here": "CF₃"}, {"series": "A radical breaks one of a surface atom's bonds (the etchant: CF₃; the surface: α-quartz SiO₂(0001) with 9.7 F per nm²; the site: 1; the bond: to *O (a back bond); the atom's end groups: F₂; the atom's bonds to the solid: 2)", "what_changes": "the atom that the radical attacks", "here": "the reacting one"}, {"series": "A radical breaks one of a surface atom's bonds (the etchant: CF₃; the atom's end groups: F₂; the atom's bonds to the solid: 2; the atom that the radical attacks: the reacting one; the kind of bond: one to the solid)", "what_changes": "the surface and its site", "here": "α-quartz SiO₂(0001) with 9.7 F per nm²; site 1; (*O)₂SiF₂; bond to *O (a back bond)"}, {"series": "A radical breaks one of a surface atom's bonds (the etchant: CF₃; the surface: α-quartz SiO₂(0001) with 9.7 F per nm²; the site: 1; the atom's end groups at first: F₂; the atom that the radical attacks: the reacting one; the kind of bond: one to the solid; the earlier steps' gas: HF)", "what_changes": "the number of earlier steps on that atom", "here": "0, (*O)₂SiF₂, bond to *O (a back bond)"}], "method": {"slab": "The slab was cut from the bulk crystal, with five planes of Si. Its lowest layers are held at the bulk's places, and their cut bonds are capped with OH. Its top was annealed with the learned potential PET-MAD-S 1.6, and r²SCAN+rVV10 then chose among several forms. For this record DFT relaxed all but the 56 held atoms of the slab's 133 (Si₃₅H₁₄O₇₀F₁₄), in a periodic cell of 12.88 by 12.88 Å at 120° (1.44 nm²) that is 25 Å high.", "dft": "Plane-wave PAW DFT, with a cutoff of 570 eV (around which the plane waves fade out), the Γ point alone, Gaussian smearing of 0.01 eV and a dipole correction. Each gas is one molecule in a box, at the same cutoff. Structures were converged on r²SCAN+rVV10's own forces, to 0.03 eV/Å unless a doubt says otherwise, by our optimiser, in which a learned potential only chooses the next point. Each energy is then a single point with a search for lower electronic states, magnetic ones included. The values in HSE06-D3(BJ), rev-vdW-DF2, RPBE and ωB97M-V are such single points on r²SCAN+rVV10's structures, and not those methods' own minima or saddles. RPBE has no dispersion term, so can put a state that dispersion binds, as it does a large adsorbed molecule, far too high.", "search": "Paths were searched with the potential PET-MAD (PET-MAD-S 1.6, learned from r²SCAN without spin), with D3(BJ) added. From 2 choices of reacting atoms it relaxed 98 poses with the bonds half made, tried to climb from 6 of them to saddles, and drove the bonds from 10 other starts, and found 12 paths, repeats included. 2 of the lowest paths were then tried in DFT. The record gives one that runs downhill from the gas if there is one, and otherwise the lowest, preferring those without side reactions. Each saddle has a negative curvature in DFT, and was followed down on both sides. A lower path, or another reaction altogether, may exist. Any barrier between the gas and the path's start wasn't searched for in DFT. Beside those counts, a second search from 22 new starts, with another learned potential, offered DFT two further paths. The path that is given came from it. Paths that begin after some other reaction were refused. The lowest product was also sought by a second search, from new starts. Products with no other broken bond were also sought from every side of the bond. In a further try DFT led the etchant to the bond along 5 open lines, which PET-MAD had helped to choose. On a line, one of the etchant's atoms was held near points 0.2 Å apart while the rest relaxed roughly, and was then let go. Saddles were sought freely from the humps of any line that ended as asked. Of 5 starts, none gave the step's new bonds with no other change, and none took the etchant to another atom or bond.", "clusters": "A value “on a cluster” is the slab's in ωB97M-V, plus the named method's less ωB97M-V's on CH4F5O2Si2, which is cut from each structure around the reacting atoms, with H on its 4 cut bonds. A gas is its own cluster. Those runs are the DFT code's, all-electron and scalar-relativistic, with the functionals in x2c-TZVPPall with added diffuse functions, and with no counterpoise correction. CCSD(T) is on restricted Hartree–Fock orbitals, with a frozen core and frozen natural orbitals, in x2c-TZVPPall, and MP2 adds the step to x2c-QZVPPall with diffuse functions, without extrapolating. Whatever the cluster leaves out, such as most of a molecule's binding by dispersion, stays the hybrid's. As a test of the cut, the change from r²SCAN+rVV10 to ωB97M-V in the barrier differs by 0.02 eV between cluster and slab, or 1% of that value.", "zero_point_terms": "They are harmonic, from the vibrations of 10 atoms at and around the reacting bonds, with all the others held.", "warnings": "The optimiser's points go through the program's interface for dynamics, which can warn of a trajectory's energy whenever the search jumps to an unrelated structure. A real change of electronic state at a given structure shows against its single point, and is then listed as a doubt."}, "known_errors": ["For five abstractions of H from silanes and germane by H or Br atoms in the gas, whose measured activation energies are 0.03 to 0.22 eV, r²SCAN+rVV10 and HSE06-D3(BJ) gave no barrier, and CCSD(T) on r²SCAN+rVV10's paths was 67% too low, so all missed our mark. The highest step of one atom's removal didn't predict the measured activation energies of eight whole etches of Si and SiO₂, and missed our mark. Three of those, all by halogens or their atoms, had a stage for which no path to a stable product was found, and the other five were off by 0.8 eV on average (about 80%).", "In a random 44 steps with a whole barrier, a harder search from another seed moved that by a mean 0.04 eV (3%), and lowered no highest saddle by over 0.05 eV, but in two it found only a barrier 0.3 or 0.5 eV (5 or 48%) higher. Of eight with a partial or stray path, it lowered one by 1.05 eV (75% of those barriers' mean). Of 11 with no barrier, it gave a saddle in one. ", "Energies are electronic ones, extrapolated to no smearing, with no zero-point, thermal or entropy terms and no spin–orbit coupling. They hold for this slab and coverage, and the slab's size wasn't varied for this case.", "A radical's barrier depends on the side from which it comes, and even a harder search can miss the best side. "], "doubts": ["Semilocal DFT spreads an unpaired electron too widely, which usually lowers a radical's barriers, and can remove them."], "reacting_bonds": {"mechanism_searched": "The radical binds to the reacting Si atom, and the bond parts. An attack on the bond's other atom is another step.", "site_and_mechanism": "directly", "bonds_to_form": ["Si85–C134"], "bonds_to_break": ["Si85–O77"]}, "outcome": "One saddle was found on the path.", "values": [{"quantity": "barrier", "definition": "The energy of the saddle less that of the path's start.", "eV": {"r²SCAN+rVV10": 2.77, "CCSD(T) on a cluster": 3.08, "HSE06-D3(BJ)": 2.91, "rev-vdW-DF2": 2.56, "RPBE": 2.75, "ωB97M-V": 2.82}, "agreement": "The slab's 4 methods with dispersion span 0.35 eV, or 13% of r²SCAN+rVV10's value.", "zero_point_term_to_add_eV": {"r²SCAN+rVV10": -0.03}}, {"quantity": "saddle's energy from the gas", "definition": "The energy of the saddle less that of the reactants apart. It's negative where the saddle lies below the gas's level.", "eV": {"r²SCAN+rVV10": 2.56, "CCSD(T) on a cluster": 2.93, "HSE06-D3(BJ)": 2.8, "rev-vdW-DF2": 2.45, "RPBE": 2.93, "ωB97M-V": 2.66}, "agreement": "The slab's 4 methods with dispersion agree on the sign, and span 0.35 eV, or 14% of r²SCAN+rVV10's value. RPBE, without dispersion, has the same sign as r²SCAN+rVV10.", "zero_point_term_to_add_eV": {"r²SCAN+rVV10": -0.02}}, {"quantity": "reverse barrier", "definition": "The energy of the saddle less that of the path's end.", "eV": {"r²SCAN+rVV10": 0.13, "CCSD(T) on a cluster": 0.31, "HSE06-D3(BJ)": 0.17, "rev-vdW-DF2": 0.03, "RPBE": 0.04, "ωB97M-V": 0.25}, "agreement": "The slab's 4 methods with dispersion span 0.22 eV, or 169% of r²SCAN+rVV10's value.", "zero_point_term_to_add_eV": {"r²SCAN+rVV10": -0.01}}, {"quantity": "largest rise", "definition": "Each method's own largest rise from one state to a later one, between the reactants and the products, among the states that it calculated. In r²SCAN+rVV10 it's from the path's start to the saddle.", "eV": {"r²SCAN+rVV10": 2.77, "CCSD(T) on a cluster": 3.08, "HSE06-D3(BJ)": 2.91, "rev-vdW-DF2": 2.56, "RPBE": 2.93, "ωB97M-V": 2.82}, "agreement": "The slab's 4 methods with dispersion span 0.35 eV, or 13% of r²SCAN+rVV10's value.", "zero_point_term_to_add_eV": {"r²SCAN+rVV10": -0.03}}, {"quantity": "adsorption energy", "definition": "The energy of the path's start less that of the reactants apart. It's negative where the gas binds, before it reacts. Only places near the reacting sites were searched.", "eV": {"r²SCAN+rVV10": -0.21, "CCSD(T) on a cluster": -0.15, "HSE06-D3(BJ)": -0.11, "rev-vdW-DF2": -0.12, "RPBE": 0.18, "ωB97M-V": -0.16}, "agreement": "The slab's 4 methods with dispersion agree on the sign, and span 0.10 eV, or 48% of r²SCAN+rVV10's value. RPBE, without dispersion, has the opposite sign to r²SCAN+rVV10.", "zero_point_term_to_add_eV": {"r²SCAN+rVV10": 0.02}}, {"quantity": "reaction energy", "definition": "The energy of the path's end less that of the reactants apart. It's negative where the step releases energy. The product is the minimum in which this path ends, and may not be the lowest.", "eV": {"r²SCAN+rVV10": 2.43, "CCSD(T) on a cluster": 2.62, "HSE06-D3(BJ)": 2.63, "rev-vdW-DF2": 2.42, "RPBE": 2.89, "ωB97M-V": 2.41}, "agreement": "The slab's 4 methods with dispersion agree on the sign, and span 0.22 eV, or 9% of r²SCAN+rVV10's value. RPBE, without dispersion, has the same sign as r²SCAN+rVV10.", "zero_point_term_to_add_eV": {"r²SCAN+rVV10": -0.01}}], "rate_constants": {"about": "log₁₀ of rates in s⁻¹ over one saddle at one site, by harmonic transition-state theory. Each takes its method's energies, and r²SCAN+rVV10's quantum vibrations of the atoms that the zero-point terms cover, with those under 50 cm⁻¹ raised to that. The spread is that of the methods with dispersion. It isn't the whole error, since tunnelling, other paths, anharmonic motion and the other atoms' entropy are left out. None is given where a barrier is too low for the theory, or from a molecule that the method binds by under 3kT. They haven't been checked against measurements, and aren't rates of growth or etching.", "tables": [{"of": "From the gas over the saddle. It's for a free site and an ideal gas at 1 Torr, and holds while adsorbed molecules mostly desorb again. None is given where they would mostly fill the site.", "rates": [{"celsius": 25, "log10_per_second": {"r²SCAN+rVV10": -42.3, "CCSD(T) on a cluster": -48.6, "HSE06-D3(BJ)": -46.5, "rev-vdW-DF2": -40.5, "RPBE": -48.6, "ωB97M-V": -44.1}, "spread_in_decades": 8.1}, {"celsius": 250, "log10_per_second": {"r²SCAN+rVV10": -23.6, "CCSD(T) on a cluster": -27.1, "HSE06-D3(BJ)": -25.9, "rev-vdW-DF2": -22.5, "RPBE": -27.2, "ωB97M-V": -24.6}, "spread_in_decades": 4.6}, {"celsius": 600, "log10_per_second": {"r²SCAN+rVV10": -13.4, "CCSD(T) on a cluster": -15.5, "HSE06-D3(BJ)": -14.8, "rev-vdW-DF2": -12.7, "RPBE": -15.5, "ωB97M-V": -14.0}, "spread_in_decades": 2.8}]}, {"of": "From the path's start over the saddle. The molecule can desorb instead, so this doesn't rank gases by how readily they react.", "rates": [{"celsius": 25, "log10_per_second": {"r²SCAN+rVV10": -35.0, "CCSD(T) on a cluster": -40.3, "HSE06-D3(BJ)": -37.5, "rev-vdW-DF2": -31.6, "RPBE": null, "ωB97M-V": -36.0}, "spread_in_decades": 8.7}, {"celsius": 250, "log10_per_second": {"r²SCAN+rVV10": -15.2, "CCSD(T) on a cluster": null, "HSE06-D3(BJ)": null, "rev-vdW-DF2": null, "RPBE": null, "ωB97M-V": -15.7}}]}, {"of": "Backwards from the path's end over the saddle.", "rates": [{"celsius": 25, "log10_per_second": {"r²SCAN+rVV10": 10.2, "CCSD(T) on a cluster": 7.1, "HSE06-D3(BJ)": 9.4, "rev-vdW-DF2": null, "RPBE": null, "ωB97M-V": 8.0}}, {"celsius": 250, "log10_per_second": {"r²SCAN+rVV10": 11.0, "CCSD(T) on a cluster": 9.3, "HSE06-D3(BJ)": 10.6, "rev-vdW-DF2": null, "RPBE": null, "ωB97M-V": 9.8}}, {"celsius": 600, "log10_per_second": {"r²SCAN+rVV10": 11.5, "CCSD(T) on a cluster": 10.5, "HSE06-D3(BJ)": 11.2, "rev-vdW-DF2": null, "RPBE": null, "ωB97M-V": 10.8}}]}]}, "notes": ["A separate search over sites and conformers found no product of this equation alone that lies more than 0.05 eV below this path's."], "states": {"about": "All of these are r²SCAN+rVV10's, unless a key names another method. An atom's number is its place in the cell, and a bonded neighbour is any atom within about 1.3 times the sum of the covalent radii, which at a saddle can be a mere contact. Energies count from the surface before the step, with any arriving gas far away. An imaginary wavenumber is from DFT's curvature along a direction that the optimiser's model gave, so its size is a lower limit. Atoms' moments are Hirshfeld's. A slab's gap and edges are those of the whole thin slab at its k-points, surface states and underside included, so they aren't the material's own. Where a molecule has no bound empty level, its LUMO is a state of its box. The dipole is the whole cell's, and is positive where its positive end is on top.", "in_order": [{"state": "the surface before the step", "is": "a minimum", "lengths_Å": {"Si85–O77": 1.61}, "bonded_neighbours_Å": {"O77": "Si85 1.61, Si70 1.61", "Si85": "F120 1.56, F133 1.57, O78 1.60, O77 1.61"}, "bader_charges_e": {"O77": -1.68, "Si85": 3.38}, "gap_eV": {"r²SCAN+rVV10": 6.58, "HSE06-D3(BJ)": 7.76}, "band_edges_from_the_vacuum_eV": {"r²SCAN+rVV10": {"highest_filled": -9.36, "lowest_empty": -2.78}, "HSE06-D3(BJ)": {"highest_filled": -10.32, "lowest_empty": -2.56}}, "dipole_e_Å": -0.82, "angles_deg": {"Si85–O77–Si70": 139}}, {"state": "the arriving gas", "is": "a molecule of CF₃", "bonded_neighbours_Å": {"C134": "F136 1.32, F137 1.32, F135 1.32"}, "bader_charges_e": {"C134": 1.99}, "moments_muB": {"molecule": 1.0, "C134": 0.66, "F135": 0.11, "F136": 0.11, "F137": 0.11}, "homo_lumo_gap_eV": {"r²SCAN+rVV10": 3.85, "HSE06-D3(BJ)": 4.78}}, {"state": "the path's start", "is": "a minimum", "energy_eV": -0.21, "lengths_Å": {"Si85–C134": 3.63, "Si85–O77": 1.61}, "bonded_neighbours_Å": {"O77": "Si85 1.61, Si70 1.61", "Si85": "F133 1.56, F120 1.57, O78 1.60, O77 1.61", "C134": "F136 1.32, F137 1.32, F135 1.32"}, "bader_charges_e": {"O77": -1.68, "Si85": 3.38, "C134": 1.99, "sum over the atoms from the gas": 0.01}, "moments_muB": {"cell": 1.0, "C134": 0.62, "F137": 0.11, "F135": 0.11, "F136": 0.11}, "gap_eV": {"r²SCAN+rVV10": 3.69, "HSE06-D3(BJ)": 4.72}, "dipole_e_Å": -0.84}, {"state": "the saddle", "is": "a saddle", "energy_eV": 2.56, "lengths_Å": {"Si85–C134": 1.93, "Si85–O77": 2.17}, "angles_deg": {"O77–Si85–C134": 79}, "imaginary_wavenumber_per_cm": 47, "bonded_neighbours_Å": {"O77": "Si70 1.66, Si85 2.17", "Si85": "F120 1.58, F133 1.59, O78 1.63, O77 2.17, C134 1.93", "C134": "F136 1.34, F137 1.35, F135 1.36, Si85 1.93"}, "bader_charges_e": {"O77": -0.99, "Si85": 3.27, "C134": 1.27, "sum over the atoms from the gas": -0.72}, "moments_muB": {"cell": 1.0, "O77": 0.73, "O78": 0.11}, "gap_eV": {"r²SCAN+rVV10": 1.22, "HSE06-D3(BJ)": 2.64}, "dipole_e_Å": -1.03}, {"state": "the path's end", "is": "a minimum", "energy_eV": 2.43, "lengths_Å": {"Si85–C134": 1.92, "Si85–O77": 3.0}, "bonded_neighbours_Å": {"O77": "Si70 1.64", "Si85": "F133 1.57, F120 1.57, O78 1.59, C134 1.92", "C134": "F136 1.34, F135 1.35, F137 1.36, Si85 1.92"}, "bader_charges_e": {"O77": -0.9, "Si85": 3.28, "C134": 1.25, "sum over the atoms from the gas": -0.73}, "moments_muB": {"cell": 1.0, "O77": 0.83}, "gap_eV": {"r²SCAN+rVV10": 1.98, "HSE06-D3(BJ)": 3.59}, "dipole_e_Å": -0.86}]}, "structures": {"about": "Positions in Å of the reacting groups and the atoms that hold them, with the vacuum along +z. The minima and saddles are r²SCAN+rVV10's. The slab is periodic in its plane, so two bonded atoms may be printed a cell apart.", "the path's start": "Si70 -6.01 8.93 12.50; O77 -5.03 10.06 13.11; O78 -2.70 11.11 13.68; Si85 -3.90 10.21 14.24; F120 -3.32 8.80 14.63; F133 -4.52 10.84 15.53; C134 -5.45 8.36 16.95; F135 -5.90 7.12 17.03; F136 -4.26 8.47 17.50; F137 -6.31 9.21 17.49", "the saddle": "Si70 -6.02 8.88 12.54; O77 -5.17 9.95 13.48; O78 -3.09 10.88 13.35; Si85 -3.45 10.18 14.78; F120 -3.20 8.62 14.69; F133 -2.24 10.74 15.65; C134 -4.89 10.49 16.03; F135 -5.70 9.41 16.07; F136 -4.41 10.66 17.27; F137 -5.68 11.55 15.76", "the path's end": "Si70 -6.02 8.94 12.47; O77 -4.90 10.06 12.90; O78 -2.58 11.23 13.78; Si85 -2.91 10.42 15.11; F120 -2.75 8.87 14.85; F133 -1.94 10.85 16.25; C134 -4.66 10.69 15.86; F135 -5.14 9.54 16.36; F136 -4.63 11.59 16.85; F137 -5.58 11.14 14.96"}, "notes_on_the_results": {"doubts": ["Its highest filled level lies at its back."]}, "run_times": ["search for the step's paths with the learned potential PET-MAD and D3(BJ) (137 atoms): 4,706 s on 16 vCPUs (AMD EPYC).", "starts for a second search with the learned potential PET-MAD and D3(BJ) (137 atoms): 436 s on 8 vCPUs (AMD EPYC).", "searches for saddles and their ends with a learned potential, and not DFT (137 atoms): 98 s on one shared H100.", "single points on a second search's paths with the learned potential PET-MAD and D3(BJ) (137 atoms): 90 s on 4 vCPUs (AMD EPYC).", "r²SCAN+rVV10 relaxation, with the learned potential PET-MAD choosing the steps, 5 runs (133 to 137 atoms): 39 to 1,608 s each on 16 vCPUs (AMD EPYC, Intel Xeon).", "r²SCAN+rVV10 single point, with a search for lower electronic states, 8 runs (133 to 137 atoms): 121 to 355 s each on 16 vCPUs (AMD EPYC, Intel Xeon).", "r²SCAN+rVV10 relaxation of a molecule in the DFT code, with the learned potential PET-MAD choosing the steps, 2 runs (4 atoms): 43 to 47 s each on 8 vCPUs (AMD EPYC).", "r²SCAN+rVV10 single point of a molecule in the DFT code, with a search for lower electronic states (4 atoms): 18 s on 8 vCPUs (AMD EPYC).", "r²SCAN+rVV10 search for saddles and their ends in the DFT code, with the learned potential PET-MAD choosing the steps (137 atoms): 7,592 s on 16 vCPUs (AMD EPYC).", "search for the lowest product with the learned potential PET-MAD and D3(BJ) (137 atoms): 366 s on 16 vCPUs (AMD EPYC).", "first guesses at the step's saddles with the learned potential PET-MAD and D3(BJ) (137 atoms): 446 s on 16 vCPUs (AMD EPYC).", "relaxations with a learned potential, and not DFT (137 atoms): 37 s on one shared H100.", "checks of the proposed structures with the learned potential PET-MAD and D3(BJ) (137 atoms): 16 s on 8 vCPUs (Intel Xeon).", "rev-vdW-DF2 single point of a molecule in the DFT code, with a search for lower electronic states (4 atoms): 17 s on 8 vCPUs (AMD EPYC).", "RPBE single point of a molecule in the DFT code, with a search for lower electronic states (4 atoms): 12 s on 8 vCPUs (AMD EPYC).", "HSE06-D3(BJ) single point of a molecule in the DFT code, with a search for lower electronic states (4 atoms): 16 s on 8 vCPUs (AMD EPYC).", "ωB97M-V single point of a molecule in the DFT code, with a search for lower electronic states (4 atoms): 76 s on 8 vCPUs (Intel Xeon).", "rev-vdW-DF2 single point, with a search for lower electronic states (133 atoms): 81 s on 16 vCPUs (Intel Xeon).", "RPBE single point, with a search for lower electronic states (133 atoms): 34 s on 16 vCPUs (AMD EPYC).", "HSE06-D3(BJ) single point, with a search for lower electronic states (133 atoms): 241 s on 16 vCPUs (AMD EPYC).", "ωB97M-V single point, with a search for lower electronic states (133 atoms): 1,545 s on 16 vCPUs (Intel Xeon).", "rev-vdW-DF2 single points on 3 structures in the DFT code, with a search for lower electronic states (137 atoms): 299 s on 16 vCPUs (Intel Xeon).", "RPBE single points on 3 structures in the DFT code, with a search for lower electronic states (137 atoms): 161 s on 16 vCPUs (Intel Xeon).", "HSE06-D3(BJ) single points on 3 structures in the DFT code, with a search for lower electronic states (137 atoms): 44 s on one H100.", "ωB97M-V single points on 3 structures in the DFT code, with a search for lower electronic states (137 atoms): 103 s on one H100.", "r²SCAN+rVV10 force constants by finite differences in the DFT code, 4 runs (133 to 137 atoms): 656 to 2,050 s each on 16 vCPUs (AMD EPYC, Intel Xeon).", "r²SCAN+rVV10 force constants by finite differences in the DFT code (4 atoms): 129 s on 8 vCPUs (AMD EPYC).", "search for open lines to the bond with the learned potential PET-MAD and D3(BJ) (137 atoms): 1,614 s on 16 vCPUs (AMD EPYC).", "r²SCAN+rVV10 search for a direct attack in the DFT code, with the learned potential PET-MAD choosing the steps, 5 runs (137 atoms): 904 to 1,341 s each on 16 vCPUs (AMD EPYC, Intel Xeon).", "search for an intact product with the learned potential PET-MAD and D3(BJ) (137 atoms): 836 s on 16 vCPUs (AMD EPYC).", "single points of a molecule or a capped cluster in HSE06-D3(BJ), ωB97M-V, r²SCAN+rVV10, in a triple-zeta basis, in the DFT code, 5 runs (4 to 14 atoms): 4 to 136 s each on 8 vCPUs (AMD EPYC, Intel Xeon).", "CCSD(T) of a molecule or a capped cluster in a triple-zeta basis, with MP2 in a quadruple-zeta one, in the DFT code (10 atoms): 59 s on 16 vCPUs (AMD EPYC).", "CCSD(T) of a molecule or a capped cluster in a triple-zeta basis, with MP2 in a quadruple-zeta one, in the DFT code (4 atoms): 14 s on 8 vCPUs (AMD EPYC).", "CCSD(T) of a molecule or a capped cluster in a triple-zeta basis, with MP2 in a quadruple-zeta one, in the DFT code, 3 runs (14 atoms): 52 to 287 s each on 32 vCPUs (AMD EPYC)."]}